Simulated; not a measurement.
{"formula": "Sr2Zn15Ga2", "space_group": "R-3m", "property": "optical response and colour of a metal", "method": {"name": "r²SCAN", "program": "dft", "known_error": "In our tests on 21 metals, its reflectance near 633 nm missed the measured one by 4 percentage points in the median, but by 19 to 28 in copper, TiN and AuAl₂, and in an earlier test by 38 in VN."}, "notes": ["The spectrum is that of independent particles, without local fields or spin–orbit coupling. The free electrons' damping isn't calculated, but taken as 0.1 eV. The transitions between bands are smeared by 0.1 eV, and their lifetimes, which would smooth peaks and dips, are left out.", "A reflectance is a flat surface's at normal incidence, and the colour is that of its mirror reflection in daylight. They and ε are means over polarisations. The film is free-standing and has that mean ε, and the sunlight is AM1.5G. The sphere is far smaller than the wavelength, and a value for a range is a mean over photon energy.", "The lowest plasmon is taken as the first energy at which ε₁ rises through zero with an ε₂ under 2, or under 5 if that zero is sharp. The strongest peak of energy loss can lie far higher. Over 8 eV ε₁ often grazes zero, so the plasmon can be many eV wide, and another zero could have counted. Its energy hasn't been tested against measurement."], "values": {"unscreened_plasma_energy_of_free_electrons_eV": 4.22, "least_unscreened_plasma_energy_over_polarisations_eV": 4.16, "polarisation_of_plasmon_and_onset": "none, as they are those of the mean ε", "lowest_plasmon_eV": 12.1, "interband_onset_eV": null, "reflectance_percent": {"450 nm": 74, "550 nm": 72, "633 nm": 71, "650 nm": 70}, "permittivity_at_633_nm": {"ε1": -15, "ε2": 40}, "interband_ε2": {"0.5 eV": 114, "0.75 eV": 79, "1 eV": 64, "1.25 eV": 51, "1.5 eV": 45, "2 eV": 38, "3 eV": 13, "5 eV": 3.5}, "plasmonic_quality_−ε1/ε2_at_633_nm": 0.38, "colour_CIELAB": {"L*": 88, "a*": 0, "b*": -2, "C*": 2}, "sunlight_absorbed_by_an_opaque_piece_percent": 28, "daylight_through_a_10_nm_film_percent": 11, "width_of_hyperbolic_range_eV": 0.0, "absorption_of_a_small_sphere_in_water_um2_per_um3": {"400 to 700 nm": 7.9, "700 to 1350 nm": 2.9}, "mean_interband_ε2_from_800_to_2500_nm": 67}, "structure": {"cell": {"a": 9.132, "c": 13.144}, "sites": [["Sr", "6c", 0, 0, 0.3376], ["Zn", "9d", 0.5, 0, 0.5], ["Zn", "18f", 0.2962, 0, 0], ["Zn", "18h", 0.1639, 0.8361, 0.4911], ["Ga", "6c", 0, 0, 0.0977]], "relaxed_in": "r²SCAN", "starting_structure": "a calculated one from the Alexandria database"}, "ground_state": {"method": "r²SCAN", "program": "dft", "energy_above_hull_meV_per_atom": 67, "magnetic_order": "none"}, "notes_on_the_results": {"notes": ["The free electrons' plasma energy is 4.22 eV (4.2 across c and 4.3 along c). With the transitions between bands, the lowest plasmon lies at 12.10 eV, where the mean ε₁ rises through zero and ε₂, with the free electrons' part, is 0.60.", "The mean ε₂ of the transitions between bands is already over 1 at 0.3 eV, the lowest energy that is looked at, so no onset is given. A clear window, in which it stays under 1 just above the plasmon, is looked for only where the plasmon lies under 5 eV.", "At 633 nm, depending on the polarisation, it reflects 73% across c and 66% along c, a contrast of 7 points.", "The absorption of a small sphere of it in water has no strong, clear peak between 0.5 and 5 eV, but rises to 92 μm² per μm³ by 5 eV. The sphere's plasmon needs ε₁ near −3.5 and a small ε₂.", "From 1.59 eV to 1.70 eV, ε₁ is negative for one polarisation and positive for another. But to count as hyperbolic it has to be larger in size than ε₂ in both, and no such range is 0.05 eV wide. Within that stretch it comes nearest at 1.64 eV, where ε is −12 + 49i across c and 0.79 + 37i along c."]}, "run_times": {"this_property": ["r²SCAN single point with independent-particle optics (19 atoms, 200 k-points, 218 bands, k·p interpolation between the k-points): 5.9 min on 4 vCPUs (Intel Xeon)."]}}